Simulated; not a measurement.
{"formula": "Pd4Pt5Cu2", "space_group": "C2/m", "property": "plasma frequency and Fermi velocity", "method": {"name": "r²SCAN", "program": "The DFT code and BoltzTraP2 26.3.1", "known_error": "In our tests on 28 metals, its plasma frequencies missed the measured ones by 13% in the median and were mostly too high, most of all in the magnets Fe and FeSn, at 1.7 and 2.6 times the measured."}, "notes": ["BoltzTraP2 interpolated the bands from 7352 irreducible k-points. The sums over the Fermi surface are at 300 K, without spin–orbit coupling. The plasma frequency is Drude's, unscreened. All electrons are taken to have one mean free path λ, which isn't calculated. Correlations that make electrons heavier are left out."], "structure": {"cell": {"a": 13.996, "b": 3.871, "c": 6.115, "beta": 105.43}, "sites": [["Pd", "4i", 0.1824, 0, 0.8995], ["Pd", "4i", 0.4545, 0, 0.2813], ["Pt", "2a", 0, 0, 0], ["Pt", "4i", 0.2726, 0, 0.3687], ["Pt", "4i", 0.3676, 0, 0.817], ["Cu", "4i", 0.0885, 0, 0.4524]], "relaxed_in": "r²SCAN", "starting_structure": "a calculated one from the Alexandria database"}, "values": {"plasma_frequency_eV": 3.65, "rms_fermi_velocity_1e5_m_per_s": 2.51, "resistivity_times_mean_free_path_1e-16_ohm_m2": 11.0, "lowest_plasma_frequency_eV": 3.35, "highest_plasma_frequency_eV": 4.05, "resistivity_times_mean_free_path_along_best_axis_1e-16_ohm_m2": 9.46, "resistivity_times_mean_free_path_along_worst_axis_1e-16_ohm_m2": 12.7}, "ground_state": {"method": "r²SCAN", "program": "dft", "energy_above_hull_meV_per_atom": 20, "magnetic_order": "none"}, "notes_on_the_results": {"notes": ["The plasma frequency is 4.05 eV at 4° from the normal to the ab plane, 3.51 along b and 3.35 at 4° from a, with a root mean square of 3.65. On their own k-mesh, these sums have 1.18 states per eV and atom at the Fermi level.", "The resistivity times λ is 9.46 × 10⁻¹⁶ Ω m² at 4° from the normal to the ab plane, 11.3 along b and 12.7 at 4° from a, with a harmonic mean of 11.0."]}, "run_times": {"this_property": ["r²SCAN single point with band energies, 21 runs (11 atoms, 336 k-points): from 9 s (bands at 128 k-points) to 36 s (bands at 817 k-points) on 16 vCPUs, summing to 7.8 min.", "BoltzTraP2, band interpolation and Boltzmann transport, 4 runs (11 atoms, 10 bands): from 5 s (128 irreducible k-points) to 54 s (2,740 irreducible k-points) on 4 vCPUs (AMD EPYC), summing to 75 s.", "BoltzTraP2, band interpolation and Boltzmann transport (11 atoms, 10 bands, 7,352 irreducible k-points): 3.2 min on 32 vCPUs (AMD EPYC).", "Together these used 3.8 vCPU-hours."]}}